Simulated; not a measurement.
{"formula": "Ti2TcRu", "space_group": "Fm-3m", "property": "orbital make-up of the electronic states", "method": {"name": "r²SCAN, with Löwdin's projections of the states", "program": "our DFT code", "known_error": "In our tests on 61 crystals, our DFT code and VASP agreed within 0.05 eV on a centre and 1 point on a share nine times in ten, but another choice of orbitals often changes a share by 10 to 60% of itself, and typically moves a centre by 0.1 eV, or by 0.3 for an early metal's d and 0.7 for a metal's p."}, "notes": ["Our DFT code projects the states on free atoms' orbitals, made orthogonal by Löwdin's method, and our own script averages over energy, so counts and shares are approximate.", "A shell's centre is the mean energy of the middle 80% of its filled states, over all its element's atoms, and its marks are the means around their 10% and 90% points. Its count includes its share of the bonds, so a formally empty shell has one too.", "Energies are from the Fermi level, and states are counted down to −12 eV, or −17 for Ti 3d. A shell may have gaps between its marks, so its centre is a mean and needn't be a level. Weight in a distant band can pull a mark far out, and the centre too.", "Densities of states are of both spins, and are converged to about 5%, except beside narrow peaks and in dips. Those at the Fermi level are averaged over about 0.1 eV, so beside a steep edge they take in its tail.", "The rest of the states lies in shells that aren't named, such as most elements' outer s, or in no orbital, as between the atoms. Most metals' empty p shells aren't projected on, so their neighbours' counts and shares take in part of that weight."], "values": {"filled_shells": {"Ti 3d": {"electrons_per_atom": 2.8, "centre_eV": -1.95, "lower_mark_eV": -3.7, "upper_mark_eV": -0.4}, "Tc 4d": {"electrons_per_atom": 6.3, "centre_eV": -1.87, "lower_mark_eV": -3.7, "upper_mark_eV": -0.5}, "Ru 4d": {"electrons_per_atom": 7.4, "centre_eV": -2.44, "lower_mark_eV": -3.8, "upper_mark_eV": -0.8}}, "states_at_the_fermi_level_per_eV_per_atom": 0.66, "mean_states_per_eV_per_atom_in_ranges_from_the_fermi_level": {"−1.5 to 0 eV": 1.32, "−0.3 to 0 eV": 0.99, "0 to 0.3 eV": 0.42, "0 to 1.5 eV": 0.3}, "shares_at_the_fermi_level_percent": {"Tc 4d": 30, "Ti 3d": 29, "Ru 4d": 23, "the rest": 18}, "states_at_the_fermi_level_per_eV_per_atom_of_its_element": {"Ti 3d": 0.38, "Tc 4d": 0.79, "Ru 4d": 0.62}}, "structure": {"cell": {"a": 6.153}, "sites": [["Ti", "8c", 0.25, 0.25, 0.25], ["Tc", "4a", 0, 0, 0], ["Ru", "4b", 0.5, 0.5, 0.5]], "relaxed_in": "r²SCAN", "starting_structure": "a calculated one from the Materials Project"}, "ground_state": {"method": "r²SCAN", "program": "our DFT code", "energy_above_hull_meV_per_atom": 0, "magnetic_order": "none"}, "notes_on_the_results": {"notes": ["Within 1.5 eV of the Fermi level the density of states, per eV and atom and averaged over about 0.1 eV, is highest (1.76) at −0.95 eV. It stays above half of that from −1.78 to −0.03 eV, which reaches beyond those 1.5 eV. Within 1.5 eV of the Fermi level it is lowest (0.15) at +0.80 eV."]}, "run_times": {"this_property": ["Our DFT code, r²SCAN single point with density of states (4 atoms, 10×10×10 k-mesh, 19×19×19 k-mesh for the density of states): 7 s on 4 vCPUs (AMD EPYC)."]}}